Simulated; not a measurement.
{"formula": "EuRu2P2", "space_group": "I4/mmm", "property": "band gap", "method": {"name": "HSE06, without phonons or spin–orbit coupling", "program": "dft", "known_error": "In our tests HSE06 closed several narrow gaps, of up to 0.3 eV, and an optical one of 0.75 eV. A zero can also be false where the real crystal has a lower symmetry."}, "notes": ["The run keeps the crystal's symmetry, so it could miss a gap that needs orbitals or charges to order.", "The remaining notes are on the crystal's structure and ground state.", "r²SCAN puts Eu's filled 4f levels too high, which narrows the gap of a compound of divalent Eu or closes it, and its volume can be 5% too small.", "r²SCAN can choose the wrong magnetic order in a metal."], "structure": {"cell": {"a": 4.024, "c": 10.776}, "sites": [["Eu", "2a", 0, 0, 0], ["Ru", "4d", 0, 0.5, 0.25], ["P", "4e", 0, 0, 0.3556]], "relaxed_in": "r²SCAN", "starting_structure": "a calculated one from the Materials Project"}, "values": {"band_gap_eV": 0.0}, "ground_state": {"method": "r²SCAN", "program": "dft", "energy_above_hull_meV_per_atom": 0, "band_gap_eV": 0.0, "magnetic_order": "ferromagnetic"}, "notes_on_the_results": {"notes": ["Neither spin has a gap at the Fermi level in HSE06."]}, "run_times": {"this_property": ["HSE06 single point with band energies, 2 runs (5 atoms, 243 k-points, bands at 5 k-points, spin-polarised): 1.8 to 2.0 min each on 16 vCPUs (AMD EPYC).", "PBEsol+U single point, 2 runs (5 atoms, 32 k-points, spin-polarised): 5 s each on 4 vCPUs (AMD EPYC).", "PBEsol+U search for the lowest filling of the orbitals (5 atoms, 32 k-points, spin-polarised, light settings): 4 s on 4 vCPUs (AMD EPYC).", "Together these used 63 vCPU-minutes."]}}